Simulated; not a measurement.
{"formula": "AgHg3SbO6", "space_group": "R-3c", "property": "electric field gradients and quadrupole couplings", "method": {"name": "r²SCAN", "program": "dft", "known_error": "These runs use's own PAW data, which differ from the ground state's."}, "notes": ["The gradients are for atoms at rest. Vzz is the tensor's principal value of largest size. A coupling is the size of eQVzz/h, for the isotope's tabulated quadrupole moment Q (Stone, IAEA, INDC(NDS)-0833, 2021).", "Spin–orbit coupling is left out, which can move the gradients at and beside Hg and Sb. In our tests it moved some heavy elements' by next to nothing, and Bi's in Bi₂Se₃ by over half.", "We haven't compared a gradient at Hg with measurement, so the known error doesn't cover it.", "The remaining notes are on the crystal's structure and ground state.", "r²SCAN puts Cu's and Ag's filled d levels too high, so such a compound's gap is typically 0.8 to 1.5 eV too narrow, and can close."], "caution": "Some of these results are doubtful; see the notes after them.", "values": {"sites": {"Ag": {"Vzz_1e21_V_per_m2": -7.14, "asymmetry": 0.0}, "Hg": {"Vzz_1e21_V_per_m2": -60.5, "asymmetry": 0.11, "Vzz_axis": "at right angles to c (towards a neighbouring O)", "isotope": "201Hg", "quadrupole_coupling_size_MHz": 566, "highest_NQR_line_MHz": 284}, "Sb": {"Vzz_1e21_V_per_m2": -0.173, "asymmetry": 0.0, "isotope": "121Sb", "quadrupole_coupling_size_MHz": 2.27, "highest_NQR_line_MHz": 0.681}, "O": {"Vzz_1e21_V_per_m2": 9.18, "asymmetry": 0.95, "isotope": "17O", "quadrupole_coupling_size_MHz": 5.68, "highest_NQR_line_MHz": 1.52}}}, "structure": {"cell": {"a": 9.655, "c": 12.609}, "sites": [["Ag", "6a", 0, 0, 0.25], ["Hg", "18e", 0.3427, 0, 0.25], ["Sb", "6b", 0, 0, 0], ["O", "36f", 0.0914, 0.193, 0.4062]], "relaxed_in": "r²SCAN", "starting_structure": "a measured one from the Crystallography Open Database"}, "ground_state": {"method": "r²SCAN", "program": "dft", "energy_above_hull_meV_per_atom": 16, "magnetic_order": "none"}, "notes_on_the_results": {"notes": ["Among the atoms of Hg, Vzz lies along 3 different directions.", "Where the asymmetry is near 1, Vzz's sign and axis say little."]}, "run_times": {"this_property": ["r²SCAN single point with electric field gradients (22 atoms, 112 k-points): 16 s on 4 vCPUs (Intel Xeon)."]}}